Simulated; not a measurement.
{"formula": "TlCdPuTe3", "space_group": "Cmcm", "property": "orbital make-up of the electronic states", "method": {"name": "r²SCAN+rVV10, with Löwdin's projections of the states", "program": "our DFT code", "known_error": "In our tests on 61 crystals, our DFT code and VASP agreed within 0.05 eV on a centre and 1 point on a share nine times in ten, but another choice of orbitals often changes a share by 10 to 60% of itself, and typically moves a centre by 0.1 eV, or by 0.3 for an early metal's d and 0.7 for a metal's p."}, "notes": ["Our DFT code projects the states on free atoms' orbitals, made orthogonal by Löwdin's method, and our own script averages over energy, so counts and shares are approximate.", "A shell's centre is the mean energy of the middle 80% of its filled states, over all its element's atoms, and its marks are the means around their 10% and 90% points. Its count includes its share of the bonds, so a formally empty shell has one too.", "In our tests against measurement (in arXiv:1505.05245 and arXiv:2007.11150), r²SCAN put the d states of Zn and Cd 1.6 to 3.2 eV too high.", "Energies are from the valence-band top, and states are counted down to −12 eV, or −17 for Tl 6s, Tl 6p, Cd 4d, Pu 6d, Te 5s and Te 5p. A shell may have gaps between its marks, so its centre is a mean and needn't be a level. Weight in a distant band can pull a mark far out, and the centre too.", "In reality the 5f states of Pu are much changed by spin–orbit coupling and by correlation, which are left out, so their figures are only a rough guide.", "The shares of the highest filled and the lowest empty state are means over any states that are degenerate with them. Those within 0.3 eV can differ, since a flatter band nearby can outweigh that state.", "The rest of the states lies in shells that aren't named, such as most elements' outer s, or in no orbital, as between the atoms. Most metals' empty p shells aren't projected on, so their neighbours' counts and shares take in part of that weight.", "The d shell of Pu is wide enough to take in part of the neighbours' states, so its weight in the filled states can be too high.", "These states are calculated without spin–orbit coupling, which would split Te 5p and Tl 6p.", "The remaining notes are on the crystal's structure and ground state.", "A partly filled 5f shell has several states in r²SCAN, and a calculation can end in one that is up to 0.1 eV per atom above the lowest, with another gap and another ranking of the magnetic orders.", "r²SCAN+rVV10 can choose the wrong magnetic order, or give one to a crystal that really has none."], "caution": "The crystal's structure or ground state is in some doubt; see the notes after the results.", "values": {"filled_shells": {"Tl 6s": {"electrons_per_atom": 1.9, "centre_eV": -5.21, "lower_mark_eV": -6.1, "upper_mark_eV": -1.7}, "Tl 6p": {"electrons_per_atom": 1.0, "centre_eV": null, "lower_mark_eV": null, "upper_mark_eV": -1.6}, "Cd 4d": {"electrons_per_atom": 10.0, "centre_eV": -9.02, "lower_mark_eV": -9.5, "upper_mark_eV": -8.8}, "Pu 6d": {"electrons_per_atom": 2.2, "centre_eV": null, "lower_mark_eV": null, "upper_mark_eV": -1.5}, "Pu 5f": {"electrons_per_atom": 5.4, "centre_eV": -0.91, "lower_mark_eV": -1.9, "upper_mark_eV": -0.4}, "Te 5s": {"electrons_per_atom": 1.7, "centre_eV": -10.89, "lower_mark_eV": -11.7, "upper_mark_eV": -7.8}, "Te 5p": {"electrons_per_atom": 4.5, "centre_eV": -2.26, "lower_mark_eV": -4.3, "upper_mark_eV": -1.1}}, "shares_within_0.3_eV_of_the_valence_band_top_percent": {"Pu 5f": 55, "Te 5p": 39, "Pu 6d": 2, "the rest": 2}, "shares_within_0.3_eV_of_the_conduction_band_bottom_percent": {"Pu 5f": 87, "Te 5p": 7, "Pu 6d": 2, "Tl 6p": 2, "the rest": 1}, "shares_of_the_highest_filled_state_percent": {"Te 5p": 57, "Pu 5f": 39, "Cd 4d": 1, "the rest": 3}, "shares_of_the_lowest_empty_state_percent": {"Pu 5f": 93, "Tl 6p": 2, "Te 5p": 2, "the rest": 2}, "other_spins_edge_below_the_valence_band_top_eV": 0.56, "other_spins_edge_above_the_conduction_band_bottom_eV": 0.92, "top_and_bottom_have_opposite_spins": false}, "structure": {"cell": {"a": 4.503, "b": 15.169, "c": 11.762}, "sites": [["Tl", "4c", 0, 0.2408, 0.25], ["Cd", "4c", 0, 0.5348, 0.25], ["Pu", "4a", 0, 0, 0], ["Te", "4c", 0, 0.9175, 0.25], ["Te", "8f", 0, 0.3605, 0.5542]], "relaxed_in": "r²SCAN+rVV10", "starting_structure": "a calculated one from the Open Quantum Materials Database"}, "ground_state": {"method": "r²SCAN+rVV10", "program": "our DFT code", "energy_above_hull_meV_per_atom": 14, "magnetic_order": "ferromagnetic", "kind_of_order_is_decided_in_this_method": false}, "notes_on_the_results": {"notes": ["Part of Tl 6p lies far down, among the s bands, which pull its lower mark down to −11.1 eV, and can pull its centre too, which comes out at −4.03 eV, so neither is given as a value.", "Part of Pu 6d lies far down, among the s bands, which pull its lower mark down to −11.0 eV, and can pull its centre too, which comes out at −3.87 eV, so neither is given as a value.", "The remaining notes are on the crystal's structure and ground state.", "The ground state's moments on plutonium are the spins alone, without the orbital moments that spin–orbit coupling brings. The real moments on plutonium, and their order, may be quite different, or they may vanish.", "The magnetic order is undecided, since the lowest states are too close to rank with confidence.", "The gap depends on the order: in r²SCAN+rVV10 and on the same k-points, another state, with opposed spins and no net moment, has a gap that is 0.13 eV wider.", "In r²SCAN+rVV10, a gap as narrow as this crystal's is often half the real one, or less."]}, "run_times": {"this_property": ["Our DFT code, r²SCAN+rVV10 single point with density of states (12 atoms, 147 k-points, 845-point k-mesh for the density of states, spin-polarised): 3.5 min on 16 vCPUs (Intel Xeon)."]}}